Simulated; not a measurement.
{"material": "amorphous SiO₂/largely crystalline HfO₂ with an oxide layer of 50% Lu and 50% V", "family": "dipole layers between amorphous silica and largely crystalline hafnia", "design": {"dopant": "V", "codopant": "Lu", "share": 50}, "added_cations_1e14_per_cm2": {"Lu": 3.63, "V": 3.63}, "method": "Learned potentials made this structure. NEP89 quenched the two films, and PET-MAD relaxed them, and then, with every mass set to 25 u, melted the middle of the stack at 5000 K, held it at 3200 K for 4.5 ps, cooled it to 1400 K in 9 ps and then to 100 K, and relaxed it. r²SCAN at 500 eV (PAW, Γ point, dipole correction) then relaxed it for up to 12 steps, towards 0.12 eV/Å. Atoms tagged 0 stayed where the potentials put them, and those tagged 2 moved as one body. The undoped stacks' and crystalline oxides' values were calculated beforehand in the DFT code, with the same PAW files. A threshold shift is the vacuum step of a blank, which is the same stack with a layer of HfO₂, less this stack's.", "check_against_measurements": "This method missed its check: for six elements, differences between mean shifts were 0.32 V off, where 0.25 was allowed and predicting no change gives 0.44. That supports a large change's direction, and not its size. The other quantities are unchecked. No measured shift was compared for Lu. No measured shift was compared for V.", "limits": "There is no silicon channel, gate metal or fixed charge, and the layer was put at the interface by hand. The potentials have no explicit long-range electrostatics. PET-MAD's energies favour large dipoles more than r²SCAN's do, so it probably exaggerates differences between layers. The slab's free faces can set its gap. The melt's height is fixed by an assumed volume for each oxide, which the added thickness mostly repeats.", "note": "This is one small glass. Its step scatters from glass to glass by 0.6 to 1.2 V, depending on the layer, so only the mean of many is a prediction. A state's shares are as the DFT code divides it among the atoms, and another division would give other shares.", "zero_of_the_shifts": "The blank only adds HfO₂ to HfO₂, which should shift nothing, yet its vacuum step lies 0.26 ± 0.05 V from that of the stack with no layer, for an unknown cause. So the zero of these shifts is unsure by about that much, and those from the blank were mostly more negative than the measured ones. This layer's mean shift is negative from the blank and positive from the stack with no layer, so the calculation doesn't show which way it moves a threshold.", "threshold_shift_of_all_cells_V": {"mean": -0.132, "standard_error": 0.076, "cells": 128, "mean_from_the_stack_with_no_layer": 0.132}, "r2SCAN": {"vacuum_step_hafnia_less_silica_eV": -1.267, "slab_gap_eV": 2.095, "highest_filled_state_shares": {"Si": 0.03, "O": 0.93, "Hf": 0.0, "Lu": 0.03, "V": 0.01}, "lowest_empty_state_shares": {"Si": 0.0, "O": 0.21, "Hf": 0.03, "Lu": 0.0, "V": 0.75}, "threshold_shift_V": -0.815, "largest_force_left_eV_per_angstrom": 0.081, "dopants": {"Lu": {"effective_coordination_number": 5.56, "oxygen_bond_angstrom": 2.223, "share_of_its_oxygens_on_Si": 0.45, "share_of_its_oxygens_on_Hf": 0.35}, "V": {"effective_coordination_number": 3.79, "oxygen_bond_angstrom": 1.721, "share_of_its_oxygens_on_Si": 0.12, "share_of_its_oxygens_on_Hf": 0.62}}, "Si_O_Si_bridges": 43, "oxygens_on_one_Si": 10, "O_O_bonds": 0}, "structure_from_the_learned_potentials": {"cell_angstrom": [10.5, 10.5, 29.0], "elements": "Si Si Si O O Si O Si O O O O O Si O Si O Si O O O Si O O Si O O O O O Si Si Si O Si Si O Si O O O O Si O Si O O O O O Si Si O O O Si Si O O O Si O O Si O O O O O O O O Hf O O O Hf O O O O O O O O O O O Hf Hf O O O O Hf O Hf Hf Hf Hf Hf O O O O Hf O Hf O Hf Hf O O O O Hf O O Hf O Hf Hf Hf O O Hf Hf O Hf Hf O O O O Hf O O O O O O O O O Lu O O O O Lu O O Lu V O O V O Lu O O O V O O O V O", "tags": "100000100111101010100010000011111100110000011010001111111110111101101000122212212212222111111221112121211212122211211122211221112212212111221221111111111111111111111111", "positions_angstrom": [[4.434, 7.695, 11.282], [4.351, 6.326, 8.603], [2.448, 8.462, 7.754], [2.838, 4.144, 5.914], [7.627, 9.33, 5.056], [5.653, 1.527, 7.503], [5.227, 0.663, 8.793], [7.677, 0.293, 5.751], [6.146, 0.677, 6.184], [3.958, 4.294, 12.782], [8.481, 3.876, 13.888], [4.161, 6.425, 10.217], [3.266, 7.466, 12.306], [7.079, 5.138, 5.856], [8.242, 7.375, 12.704], [1.261, 4.443, 6.164], [0.729, 5.843, 9.809], [0.442, 7.311, 6.105], [4.513, 9.035, 10.358], [1.574, 8.473, 6.371], [0.241, 3.421, 5.363], [9.214, 2.897, 5.679], [6.033, 6.288, 14.171], [8.537, 1.519, 5.02], [8.112, 7.9, 5.686], [5.745, 7.101, 8.445], [7.882, 7.853, 7.307], [10.353, 6.924, 7.556], [0.734, 3.101, 9.975], [0.602, 7.378, 12.675], [0.247, 7.275, 9.18], [9.618, 7.89, 12.011], [8.197, 5.043, 10.532], [9.101, 4.309, 9.363], [7.291, 6.694, 8.296], [4.309, 4.074, 6.592], [1.22, 9.143, 14.715], [6.784, 7.629, 13.43], [3.362, 9.729, 8.102], [4.557, 2.524, 6.905], [8.149, 4.062, 5.295], [8.451, 0.153, 7.168], [8.473, 1.536, 8.037], [9.8, 7.9, 10.378], [4.072, 10.268, 9.444], [7.405, 5.312, 7.448], [1.436, 8.354, 9.033], [3.285, 7.091, 7.668], [7.002, 2.208, 8.107], [9.685, 7.836, 5.252], [0.954, 8.988, 13.174], [9.677, 4.033, 12.757], [7.837, 6.449, 9.776], [5.108, 9.819, 18.34], [9.443, 2.665, 11.855], [10.171, 2.002, 10.576], [2.132, 0.69, 11.579], [9.13, 1.361, 9.506], [0.632, 0.825, 11.053], [4.376, 4.826, 8.027], [3.557, 2.86, 13.385], [5.836, 7.844, 12.13], [5.081, 2.16, 13.542], [0.226, 4.407, 9.189], [0.984, 4.418, 7.784], [3.152, 0.732, 10.34], [2.104, 9.793, 12.369], [9.368, 2.627, 7.277], [4.401, 7.763, 16.43], [7.318, 6.586, 5.122], [1.026, 5.926, 5.526], [5.529, 4.662, 5.667], [1.404, 9.902, 19.91], [3.818, 6.391, 22.158], [6.305, 1.144, 23.917], [3.818, 9.89, 22.159], [8.059, 9.708, 16.066], [6.348, 6.391, 21.96], [1.101, 6.387, 21.981], [2.524, 4.577, 20.075], [6.304, 4.642, 23.914], [3.506, 1.137, 23.978], [2.141, 1.22, 16.734], [8.745, 8.139, 23.98], [1.06, 4.637, 23.937], [6.305, 8.147, 23.91], [9.075, 2.884, 22.165], [7.036, 8.692, 14.622], [6.505, 9.854, 19.853], [3.932, 8.067, 18.59], [8.978, 4.582, 17.036], [10.458, 4.709, 20.283], [4.515, 5.076, 16.488], [6.347, 9.898, 21.956], [2.357, 6.388, 23.56], [10.131, 2.912, 18.532], [1.399, 6.377, 19.89], [6.465, 2.754, 19.671], [10.192, 1.136, 22.46], [9.125, 1.155, 18.683], [7.598, 9.889, 23.545], [3.02, 3.083, 14.907], [1.102, 9.889, 21.979], [10.413, 9.927, 18.551], [5.243, 6.414, 18.525], [2.357, 2.886, 23.56], [7.817, 4.463, 19.697], [10.19, 4.635, 22.463], [2.526, 8.169, 20.148], [7.598, 6.388, 23.547], [2.357, 9.888, 23.561], [9.074, 9.886, 22.163], [7.742, 8.204, 20.104], [9.507, 8.493, 16.566], [6.35, 2.887, 21.957], [1.185, 2.977, 19.829], [2.419, 1.267, 19.608], [5.158, 1.077, 20.191], [7.598, 2.885, 23.546], [3.505, 8.138, 23.976], [4.936, 4.64, 22.441], [3.961, 4.758, 18.562], [6.64, 6.355, 19.89], [1.102, 2.882, 21.978], [3.82, 2.889, 22.161], [9.218, 8.124, 18.669], [3.937, 0.954, 18.27], [2.703, 6.429, 18.31], [4.935, 8.142, 22.439], [4.938, 1.14, 22.44], [6.386, 3.362, 15.471], [1.061, 8.139, 23.937], [8.744, 4.635, 23.978], [7.715, 1.052, 20.124], [10.191, 8.138, 22.462], [5.308, 4.592, 20.259], [7.569, 2.293, 17.928], [2.978, 6.25, 14.753], [1.062, 1.14, 23.937], [8.748, 1.134, 23.979], [4.802, 2.847, 18.402], [9.075, 6.388, 22.168], [3.504, 4.64, 23.975], [0.35, 2.993, 15.706], [2.216, 5.761, 12.852], [9.919, 9.388, 12.652], [8.044, 6.459, 18.392], [7.271, 0.97, 15.096], [9.456, 0.729, 16.467], [0.873, 9.913, 16.553], [9.286, 5.279, 11.732], [6.911, 4.398, 11.229], [6.326, 4.282, 13.22], [9.207, 4.986, 18.603], [4.794, 1.142, 16.305], [2.588, 1.89, 12.575], [1.889, 2.834, 16.236], [7.768, 9.765, 18.069], [8.621, 2.799, 15.893], [5.209, 8.162, 20.311], [10.495, 1.163, 20.364], [0.677, 4.331, 13.183], [4.474, 6.397, 15.466], [10.438, 6.373, 18.432], [10.499, 8.123, 20.313], [2.216, 3.634, 17.753], [5.796, 1.826, 15.17], [2.544, 9.622, 18.076]]}, "structure_after_r2SCAN": {"cell_angstrom": [10.5, 10.5, 29.0], "elements": "Si Si Si O O Si O Si O O O O O Si O Si O Si O O O Si O O Si O O O O O Si Si Si O Si Si O Si O O O O Si O Si O O O O O Si Si O O O Si Si O O O Si O O Si O O O O O O O O Hf O O O Hf O O O O O O O O O O O Hf Hf O O O O Hf O Hf Hf Hf Hf Hf O O O O Hf O Hf O Hf Hf O O O O Hf O O Hf O Hf Hf Hf O O Hf Hf O Hf Hf O O O O Hf O O O O O O O O O Lu O O O O Lu O O Lu V O O V O Lu O O O V O O O V O", "tags": "100000100111101010100010000011111100110000011010001111111110111101101000122212212212222111111221112121211212122211211122211221112212212111221221111111111111111111111111", "positions_angstrom": [[4.455, 7.666, 11.27], [4.351, 6.326, 8.603], [2.448, 8.462, 7.754], [2.838, 4.144, 5.914], [7.627, 9.33, 5.056], [5.653, 1.527, 7.503], [5.285, 0.61, 8.774], [7.677, 0.293, 5.751], [6.146, 0.677, 6.184], [4.01, 4.077, 12.586], [8.51, 3.758, 13.791], [4.102, 6.406, 10.212], [3.368, 7.419, 12.384], [7.079, 5.138, 5.856], [8.319, 7.267, 12.636], [1.261, 4.443, 6.164], [0.75, 5.821, 9.81], [0.442, 7.311, 6.105], [4.492, 9.012, 10.356], [1.574, 8.473, 6.371], [0.241, 3.421, 5.363], [9.214, 2.897, 5.679], [6.06, 6.076, 13.945], [8.537, 1.519, 5.02], [8.112, 7.9, 5.686], [5.745, 7.101, 8.445], [7.882, 7.853, 7.307], [10.353, 6.924, 7.556], [0.749, 3.073, 9.967], [0.697, 7.218, 12.448], [0.263, 7.253, 9.163], [9.682, 7.807, 11.953], [8.2, 4.966, 10.46], [9.121, 4.281, 9.288], [7.291, 6.694, 8.296], [4.309, 4.074, 6.592], [1.542, 8.815, 14.537], [6.823, 7.445, 13.292], [3.362, 9.729, 8.102], [4.557, 2.524, 6.905], [8.149, 4.062, 5.295], [8.451, 0.153, 7.168], [8.473, 1.536, 8.037], [9.777, 7.88, 10.317], [4.109, 10.25, 9.423], [7.405, 5.312, 7.448], [1.454, 8.33, 9.04], [3.285, 7.091, 7.668], [7.002, 2.208, 8.107], [9.685, 7.836, 5.252], [1.15, 8.763, 13.023], [9.716, 3.935, 12.69], [7.827, 6.399, 9.771], [5.224, 9.517, 18.072], [9.52, 2.526, 11.849], [10.21, 1.927, 10.529], [2.135, 0.595, 11.458], [9.115, 1.34, 9.497], [0.654, 0.696, 10.882], [4.376, 4.826, 8.027], [3.615, 2.654, 13.219], [5.926, 7.749, 11.98], [5.112, 1.895, 13.268], [0.241, 4.385, 9.185], [0.984, 4.418, 7.784], [3.212, 0.762, 10.282], [2.175, 9.662, 12.159], [9.368, 2.627, 7.277], [4.398, 7.504, 16.176], [7.318, 6.586, 5.122], [1.026, 5.926, 5.526], [5.529, 4.662, 5.667], [1.528, 9.609, 19.63], [3.969, 6.09, 21.874], [6.456, 0.844, 23.633], [3.969, 9.59, 21.876], [8.182, 9.471, 15.828], [6.499, 6.09, 21.676], [1.252, 6.086, 21.697], [2.661, 4.282, 19.826], [6.455, 4.342, 23.631], [3.657, 0.836, 23.694], [2.25, 0.972, 16.489], [8.896, 7.838, 23.697], [1.211, 4.337, 23.654], [6.456, 7.847, 23.626], [9.226, 2.583, 21.882], [7.006, 8.473, 14.512], [6.634, 9.556, 19.571], [4.05, 7.773, 18.324], [9.112, 4.304, 16.757], [10.589, 4.422, 20.004], [4.605, 4.818, 16.224], [6.498, 9.597, 21.672], [2.508, 6.087, 23.277], [10.219, 2.645, 18.288], [1.525, 6.083, 19.609], [6.578, 2.461, 19.388], [10.343, 0.835, 22.177], [9.247, 0.864, 18.431], [7.749, 9.588, 23.261], [3.177, 2.874, 14.77], [1.253, 9.588, 21.696], [10.527, 9.632, 18.288], [5.367, 6.123, 18.244], [2.508, 2.586, 23.276], [7.943, 4.169, 19.417], [10.34, 4.335, 22.179], [2.658, 7.88, 19.88], [7.749, 6.088, 23.264], [2.508, 9.587, 23.277], [9.225, 9.586, 21.88], [7.884, 7.918, 19.814], [9.63, 8.241, 16.274], [6.5, 2.586, 21.674], [1.321, 2.689, 19.55], [2.542, 0.98, 19.327], [5.286, 0.782, 19.902], [7.748, 2.584, 23.263], [3.656, 7.837, 23.693], [5.087, 4.34, 22.158], [4.084, 4.465, 18.298], [6.771, 6.068, 19.601], [1.253, 2.582, 21.695], [3.971, 2.589, 21.878], [9.347, 7.807, 18.374], [4.058, 0.654, 17.991], [2.824, 6.128, 18.054], [5.086, 7.841, 22.155], [5.088, 0.84, 22.157], [6.41, 3.042, 15.248], [1.212, 7.839, 23.654], [8.895, 4.334, 23.695], [7.839, 0.763, 19.86], [10.342, 7.838, 22.179], [5.447, 4.293, 19.972], [7.677, 2.011, 17.663], [2.973, 5.915, 14.542], [1.212, 0.839, 23.654], [8.898, 0.834, 23.696], [4.909, 2.552, 18.112], [9.226, 6.087, 21.885], [3.655, 4.339, 23.692], [0.437, 2.68, 15.429], [2.295, 5.584, 12.578], [10.066, 9.238, 12.686], [8.17, 6.16, 18.118], [7.396, 0.709, 14.781], [9.578, 0.477, 16.223], [0.998, 9.661, 16.297], [9.283, 5.155, 11.664], [6.928, 4.254, 11.102], [6.357, 4.06, 13.079], [9.343, 4.661, 18.33], [4.906, 0.79, 16.017], [2.487, 1.765, 12.521], [1.963, 2.587, 16.006], [7.885, 9.498, 17.805], [8.691, 2.511, 15.663], [5.355, 7.857, 20.032], [10.63, 0.866, 20.081], [0.719, 4.262, 13.078], [4.479, 6.141, 15.217], [10.566, 6.059, 18.138], [10.634, 7.816, 20.019], [2.266, 3.374, 17.528], [5.877, 1.502, 14.877], [2.654, 9.341, 17.809]]}, "run_times": ["melt and quench of 2 cells with the learned potential PET-MAD, 64 runs (168 atoms): 2,407 to 5,410 s each on 4 vCPUs (AMD EPYC, Intel Xeon).", "r²SCAN relaxation, 128 runs (168 atoms): 108 to 1,601 s each on 16 vCPUs (AMD EPYC, Intel Xeon).", "HSE06 single point, 4 runs (168 atoms): 664 to 1,218 s each on 16 vCPUs (AMD EPYC, Intel Xeon)."]}